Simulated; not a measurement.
{"formula": "Na3Y(CO3)3", "space_group": "Ama2", "property": "spin–orbit splittings at the band edges", "method": {"name": "r²SCAN with spin–orbit coupling", "program": "dft", "known_error": "In our tests on 11 semiconductors with no atom heavier than tellurium, r²SCAN's split-off energies were typically 5% under the measured ones (in Carrier and Wei, arXiv:cond-mat/0403409), while its gaps are usually too narrow, and its spin splittings have had only one test against measurement (Sakano et al., arXiv:1205.3005)."}, "notes": ["The bands, and so the gap, were made self-consistent with spin–orbit coupling, with no atom moved.", "The remaining notes are on the crystal's structure and ground state.", "The gap in r²SCAN is typically 20 to 30% too narrow, by our tests."], "values": {"r²SCAN_gap_without_the_coupling_eV": 5.71, "r²SCAN_gap_with_the_coupling_eV": 5.71, "valence_top_at": "Γ", "conduction_bottom_at": "Γ", "valence_spin_splitting_meV": 0, "valence_spin_splitting_coefficient_α_eV_Å": "under 0.05", "conduction_spin_splitting_meV": 0, "conduction_spin_splitting_coefficient_α_eV_Å": "under 0.05"}, "structure": {"cell": {"a": 9.85, "b": 10.883, "c": 7.03}, "sites": [["Na", "4a", 0, 0, 0], ["Na", "4b", 0.25, 0.0189, 0.3154], ["Na", "4b", 0.25, 0.2967, 0.4292], ["Y", "4b", 0.25, 0.2281, 0.9279], ["C", "4b", 0.25, 0.0129, 0.7019], ["C", "8c", 0.0016, 0.293, 0.7553], ["O", "4b", 0.25, 0.0116, 0.888], ["O", "4b", 0.25, 0.1183, 0.6208], ["O", "4b", 0.25, 0.4126, 0.1079], ["O", "8c", 0.0135, 0.191, 0.8434], ["O", "8c", 0.1099, 0.3586, 0.732], ["O", "8c", 0.1139, 0.1686, 0.1957]], "relaxed_in": "r²SCAN", "starting_structure": "a measured one from the Crystallography Open Database"}, "ground_state": {"method": "r²SCAN", "program": "dft", "energy_above_hull_meV_per_atom": 0, "magnetic_order": "none"}, "notes_on_the_results": {"notes": ["Without the coupling, neither edge is a threefold level that lies clear of the other bands, so no split-off energy is given.", "Spins at the valence edge: the band's two branches lie within 1 meV of each other. Near Γ they have no splitting that is linear in k, or one with a coefficient under 0.05 eV Å. The fit gives about 0.006, which is too small to be resolved here.", "Spins at the conduction edge: the band's two branches lie within 1 meV of each other. Near Γ they have no splitting that is linear in k, or one with a coefficient under 0.05 eV Å."]}, "run_times": {"this_property": ["r²SCAN+SOC single point with band energies (32 atoms, 32 k-points, with a search for the band edges over many further k-points): 97 s on 16 vCPUs (AMD EPYC)."]}}